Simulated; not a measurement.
{"formula": "Y6FePd2", "space_group": "P2_1/c", "property": "relaxed structure and formation energy", "method": {"name": "r²SCAN", "program": "dft", "known_error": "On magnetic metals in our tests, it missed measured formation enthalpies by 0.08 eV per atom and volumes by 2% on average. Its competing phases and elements may have used any of our builds. Put on one zero, their energies agreed within 0.13 meV per atom in nine of ten, but about one magnetic run in fifty ended in another state."}, "notes": ["A learned potential took the relaxation's first steps, and DFT finished it. No distortion of lower symmetry was looked for, except any that an order of spins or orbitals brings, so the crystal may be unstable against one.", "The hull is built from a list of measured and predicted phases of these elements, in the same method. Most of those were relaxed by a learned potential and then loosely by DFT, which in a few left the potential's cell as it was.", "In our tests the cohesive energies of 22 transition metals missed by 0.4 eV per atom on average, and a compound carries its elements' errors in proportion.", "The states at the Fermi level are averaged over about 0.1 eV.", "A label such as Y1 counts that element's sites, in the structure's order.", "Our list of phases has no other structure of this formula, so none was compared.", "r²SCAN puts the magnetic metals Cr, Fe and Co too low in energy beside many of their compounds, so one that has been made can seem unstable, most of all where that element is among its competing phases. In our tests, the formation energies of CoSb, Co₂P, Zr₂Co, HfCo₂, FeGe, FeSi and Cr₃Si lay about 0.1 to 0.2 eV per atom above measured ones, but those of Pt's alloys with Cr or Fe (CrPt₃, FePt, FePt₃ and Fe₃Pt) lay about as far below.", "r²SCAN can give a metal moments that are too large, or that the real one lacks, and can choose the wrong order."], "structure": {"cell": {"a": 6.561, "b": 7.32, "c": 11.643, "beta": 122.26}, "sites": [["Y", "4e", 0.1078, 0.1812, 0.4354], ["Y", "4e", 0.2724, 0.6736, 0.4333], ["Y", "4e", 0.3965, 0.0372, 0.2497], ["Fe", "2a", 0, 0, 0], ["Pd", "4e", 0.1834, 0.118, 0.7392]], "relaxed_in": "r²SCAN", "before_relaxation": {"source": "a calculated one from the Alexandria database", "space_group": "P2_1/c", "cell": {"a": 6.518, "b": 7.378, "c": 11.685, "beta": 122.86}, "sites": [["Y", "4e", 0.1073, 0.1837, 0.4381], ["Y", "4e", 0.2723, 0.6749, 0.4353], ["Y", "4e", 0.3902, 0.0338, 0.2491], ["Fe", "2a", 0, 0, 0], ["Pd", "4e", 0.1854, 0.116, 0.7432]]}}, "values": {"formation_energy_eV_per_atom": -0.304, "energy_above_hull_meV_per_atom": 125, "cohesive_energy_eV_per_atom": 4.48, "band_gap_eV": 0.0, "states_at_fermi_level_per_eV_per_atom": 0.79, "unenhanced_sommerfeld_coefficient_mJ_per_K2_per_mol_of_atoms": 1.87, "density_g_per_cm3": 5.63, "volume_Å3_per_atom": 26.27, "magnetic_order": "antiferromagnetic", "kind_of_order_is_decided_in_this_method": true, "net_moment_μB_per_formula_unit": 0.0, "dimensions_of_bonding": 3, "is_polar": false, "nearest_neighbours_Å": {"Y–Fe": 2.63, "Y–Pd": 2.86}, "neighbours": {"Y1": "1 Fe at 2.66 Å, 3 Pd (1 at 2.90, 1 at 2.97 and 1 at 3.33 Å) and 10 Y at 3.64 to 3.87 Å", "Y2": "1 Fe at 2.63 Å, 3 Pd (1 at 2.93, 1 at 2.98 and 1 at 3.59 Å) and 11 Y at 3.58 to 3.90 Å", "Y3": "1 Fe at 2.69 Å, 2 Pd at 2.86 and 2.92 Å and 11 Y at 3.66 to 3.90 Å", "Fe": "6 Y (2 at 2.63, 2 at 2.66 and 2 at 2.69 Å) [octahedron]", "Pd": "8 Y at 2.86 to 3.59 Å"}, "shortest_distances_of_other_pairs_Å": {"Fe–Pd": 3.67}, "lowest_mixture_of_other_formulas": [{"formula": "Y3Pd", "space_group": "Pnma", "share_of_atoms": 0.831, "formation_energy_eV_per_atom": -0.481, "structure_is_from": "the Materials Project"}, {"formula": "Y6Fe23", "space_group": "Fm-3m", "share_of_atoms": 0.14, "formation_energy_eV_per_atom": -0.017, "structure_is_from": "the Materials Project"}, {"formula": "YPd", "space_group": "Cmcm", "share_of_atoms": 0.029, "formation_energy_eV_per_atom": -0.921, "structure_is_from": "the Materials Project"}], "energy_above_that_mixture_meV_per_atom": 125}, "notes_on_the_results": {"notes": ["The formation energy is relative to hcp Y (ferromagnetic in r²SCAN, unlike the real metal; the moments lower that metal by about 40 meV per Y atom), ferromagnetic bcc Fe and fcc Pd (ferromagnetic in r²SCAN, unlike the real metal; the moments lower that metal by about 10 meV per Pd atom)."]}, "run_times": {"relaxation_and_ground_state": ["The learned potential PET-OMat, first guess at the structure, which DFT may not use (18 atoms): 12 s on 4 vCPUs (AMD EPYC).", "r²SCAN single point (18 atoms, 24 k-points, spin-polarised): 67 s on 4 vCPUs (Intel Xeon).", "r²SCAN single point, 25 runs: from 13 s (18 atoms, 72 k-points, light settings) to 11 min (36 atoms, 96 k-points, spin-polarised) on 16 vCPUs, summing to 54 min.", "r²SCAN relaxation, 3 runs (18 atoms, 90 k-points): from 15 s (5 steps) to 3.1 min (spin-polarised, 6 steps) on 16 vCPUs, summing to 6.4 min.", "r²SCAN single point with band energies (36 atoms, 96 k-points, bands at 98 k-points, spin-polarised): 13 min on 16 vCPUs (Intel Xeon).", "Together these used 20 vCPU-hours."]}}